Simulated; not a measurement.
{"what": "The passage of one Y atom through monolayer h-BN with a single B vacancy whose 3 rim atoms are replaced by O.", "series": ["Metals through monolayer h-BN with a single B vacancy whose 3 rim atoms are replaced by O (the metal changes)", "Y through openings in monolayer h-BN (the opening changes)"], "method": "Plane-wave PAW DFT in our DFT code, with a smooth cutoff about 540 eV, Gaussian smearing of 0.01 eV, a dipole correction and a search for lower electronic states at each minimum and top. Structures, and every value that names no other method, are from r²SCAN+rVV10 on Γ alone, at its own lattice constant. The values of HSE06+rVV10, rev-vdW-DF2, RPBE are single points at those structures, and not their own minima or saddles. HSE06's rVV10 has our DFT code's own fitted damping. RPBE has no dispersion. VASP 6.6.1 repeated r²SCAN+rVV10's single points with its own PAW datasets, at 600 eV. The periodic cell is neutral, with one guest, and the sheet free-standing, with no substrate, metal film or field. Energies are static, with no zero-point or thermal terms, and with collinear spin and no spin–orbit coupling.", "search": "The learned potential PET-MAD-S 1.6 proposed the structures: it dropped the atom on up to ten spots of each face (or of one, where they're alike) and put it at 16 random places in the sheet, all within 2.3 Å of the defect's middle, and relaxed 15 ways through, of which 2 had their minima relaxed in DFT. The minima and tops given here were then relaxed in r²SCAN+rVV10, with every atom free and the cell fixed, the tops by a climbing elastic band. The atom was also dropped into the widest channel in r²SCAN+rVV10 itself. The path is the lowest over all those hops, which may be joined through copies by symmetry. Hops that looked far lower than the highest weren't climbed. No path was tried on which the atom stays behind in place of one of the sheet's, so a lower route may exist.", "lab_check": "The barriers are unchecked, as we found no measured one for a metal's passage through a known opening. Against related measurements, mostly on supported sheets or bulk crystals, r²SCAN+rVV10 missed two of our marks. Taking a top under the free atom's energy plus 0.3 eV as passable, it gave 4 of 5 reported outcomes (3 of them inferred with DFT's help), but not the only one that was blocked, Au at bilayer silica. For K on graphene it gave a binding 46% (0.46 eV) stronger, and a height just over 7% lower, than those on graphite, against marks of 25% and 7%. It met our marks on 6 bond lengths in graphene's holes (1.2% off on average; 4 are EXAFS fits of N-doped carbon powders) and on adatoms' sites and magnetism (5 of 6 right, but not Co's site).", "known_errors": "The search can miss a lower path or minimum. A second one, with other random starts and twice the effort, moved 5 of 58 random cases' barriers by over 0.1 eV: one down by 0.4 eV (53%), and four up by 8 to 14%. Another learned potential led DFT to a barrier over 0.1 eV lower in 2 of 27 (by 4 to 5%), and to such a deeper minimum in 1 of 28 (by 7% of its binding). Cells about twice as large moved 10 barriers by 0.05 eV on average (1.5% of their mean, but 45% of the smallest), and their binding energies by up to 7%, though the cases that depend most on the k-mesh weren't among them. In 4 cases VASP, on the same structures, differed by up to 0.02 eV in the barrier (at most 8%) and up to 0.13 eV in the binding energy (29% of that one).", "definitions": "A minimum counts if the guest has pulled none of the sheet's atoms from its place and lies within 3.1 Å of the defect's axis, or else only where no other was found. A landing is the lowest such one that an atom dropped from that side relaxed into, which can lie within the sheet, or at which the proposed paths stopped at over 0.5 Å from the middle on that side, if the way from there has the same top. A barrier is the path's top over that landing, so it leaves out the energy to get away again afterwards. The binding energy is the free atom's and the empty sheet's, less that of the deepest minimum that counts, which needn't lie on the path. A height is over the sheet's middle plane, as that lies about the atom. The solid metal is hcp Y.", "empty_sheet": {"cell": "O3B35N33", "unstrained_lattice_constant_A": 2.499, "faces_are_alike": true, "widest_straight_channel_radius_to_the_nuclei_A": 1.54, "buckling_A": 0.01, "cell_moment_muB": {"r²SCAN+rVV10": 0.0, "HSE06+rVV10": 0.0, "rev-vdW-DF2": 0.0, "RPBE": 0.0, "r²SCAN+rVV10 in VASP": 0.0}, "highest_filled_and_lowest_empty_level_from_the_upper_vacuum_eV": {"r²SCAN+rVV10": [-6.14, -0.83], "HSE06+rVV10": [-6.69, -1.02]}, "about": "This is the lowest form that was found from starts near the plain cut. One whose atoms have hopped to other sites could be lower.", "largest_move_as_the_opening_relaxed_A": 0.1}, "free_atom_moment_muB": {"r²SCAN+rVV10": 1.0, "HSE06+rVV10": 1.0, "rev-vdW-DF2": 1.0, "RPBE": 1.0, "r²SCAN+rVV10 in VASP": 1.0}, "energies": {"barrier_from_above_eV": {"r²SCAN+rVV10": 2.33, "HSE06+rVV10": 2.5, "rev-vdW-DF2": 2.14, "RPBE": 1.81, "r²SCAN+rVV10 in VASP": 2.35}, "binding_energy_eV": {"r²SCAN+rVV10": 1.31, "HSE06+rVV10": 1.2, "rev-vdW-DF2": 1.28, "RPBE": 0.46, "r²SCAN+rVV10 in VASP": 1.3}, "top_over_the_free_atom_eV": {"r²SCAN+rVV10": 1.02, "HSE06+rVV10": 1.31, "rev-vdW-DF2": 0.86, "RPBE": 1.35, "r²SCAN+rVV10 in VASP": 1.05}, "deepest_minimum_over_the_solid_metal_eV": {"r²SCAN+rVV10": 3.03}, "top_over_the_solid_metal_eV": {"r²SCAN+rVV10": 5.35}, "deepest_minimum_over_an_adatom_on_the_perfect_sheet_eV": {"r²SCAN+rVV10": -0.69, "HSE06+rVV10": -0.67, "rev-vdW-DF2": -0.71, "RPBE": -0.52}, "top_over_an_adatom_on_the_perfect_sheet_eV": {"r²SCAN+rVV10": 1.63, "HSE06+rVV10": 1.83, "rev-vdW-DF2": 1.43, "RPBE": 1.29}}, "agreement": {"barrier_from_above": "The 4 functionals span 0.69 eV (30% of r²SCAN+rVV10's value), and agree on the sign.", "binding_energy": "The 4 functionals span 0.85 eV (65% of r²SCAN+rVV10's value), and agree on the sign.", "top_over_the_free_atom": "The 4 functionals span 0.49 eV (48% of r²SCAN+rVV10's value), and agree on the sign."}, "rates": {"about": "log₁₀ of the passages a second of an atom at the upper landing, by Arrhenius's law with an assumed, and not calculated, attempt frequency of 10¹³ per second. It leaves out getting away on the far side, and the atom's leaving by easier ways.", "at_100_C": {"r²SCAN+rVV10": -18.5, "HSE06+rVV10": -20.8, "rev-vdW-DF2": -15.9, "RPBE": -11.4, "spread_in_decades": 9.3}, "at_400_C": {"r²SCAN+rVV10": -4.4, "HSE06+rVV10": -5.7, "rev-vdW-DF2": -3.0, "RPBE": -0.6, "spread_in_decades": 5.2}}, "landing_from_above": {"height_A": 1.87, "nearest_neighbours_A": {"O": [2.36, 2.42, 2.54], "B": [2.69]}, "guest_hirshfeld_moment_muB": 0.45, "guest_bader_charge_e": 0.63, "largest_move_of_a_sheet_atom_A": 0.27, "cell_moment_muB": {"r²SCAN+rVV10": 1.0, "HSE06+rVV10": 1.0, "rev-vdW-DF2": 1.0, "RPBE": 1.0, "r²SCAN+rVV10 in VASP": 1.0}, "highest_filled_and_lowest_empty_level_from_the_upper_vacuum_eV": {"r²SCAN+rVV10": [-3.14, -1.96], "HSE06+rVV10": [-3.33, -1.8]}}, "top_of_the_path": {"height_A": 0.61, "nearest_neighbours_A": {"N": [2.21], "O": [2.24, 2.28, 2.52], "B": [2.36, 2.54, 2.66]}, "guest_hirshfeld_moment_muB": 0.78, "guest_bader_charge_e": 1.55, "sheet_bonds_opened": ["B–N from 1.45 to 3.12 Å"], "largest_move_of_a_sheet_atom_A": 1.68, "cell_moment_muB": {"r²SCAN+rVV10": 1.0, "HSE06+rVV10": 1.0, "rev-vdW-DF2": 1.0, "RPBE": 1.0, "r²SCAN+rVV10 in VASP": 1.0}, "highest_filled_and_lowest_empty_level_from_the_upper_vacuum_eV": {"r²SCAN+rVV10": [-2.69, -1.81], "HSE06+rVV10": [-2.89, -1.6]}, "energy_of_bending_the_sheet_alone_eV": 8.02}, "path": {"about": "From above to below, in r²SCAN+rVV10. Energies count from the landing from above, and the images' include the smearing's entropy.", "steps": [{"minimum_eV": 0.0, "height_A": 1.87, "nearest_neighbours_A": {"O": [2.36, 2.42, 2.54], "B": [2.69]}}, {"hop": "climbed", "top_eV": 2.18, "images_height_A": [1.87, 1.87, 1.75, 1.58, 1.09], "images_eV": [0.0, 0.1, 0.89, 2.18, 1.97], "images_cell_moment_muB": [1.0, 1.0, 1.0, 1.0, 1.0]}, {"minimum_eV": 1.97, "height_A": 1.09, "nearest_neighbours_A": {"N": [2.2, 2.64], "O": [2.29, 2.37, 2.72], "B": [2.35, 2.61, 2.62]}}, {"hop": "climbed", "top_eV": 2.33, "images_height_A": [1.09, 0.61, -0.41, -1.46, -1.78, -1.9, -1.88, -1.89], "images_eV": [1.97, 2.33, 2.19, 1.65, 0.99, 0.17, 0.0, 0.02], "images_cell_moment_muB": [1.0, 1.0, 1.0, 1.0, 1.0, 1.0, 1.0, 1.0]}, {"minimum_eV": 0.0, "height_A": -1.87, "nearest_neighbours_A": {"O": [2.36, 2.42, 2.54], "B": [2.69]}}], "crosses_this_far_from_the_axis_A": 0.9, "higher_paths_tops_eV": [2.39]}, "structures": {"about": "Cartesian positions in Å, from r²SCAN+rVV10, of the guest and of 24 of the sheet's atoms about its way.", "cell": [[14.996, 0.0, 0.0], [-7.498, 12.987, 0.0], [0.0, 0.0, 14.0]], "empty": ["O 1.34 -0.77 0.00", "B -1.22 2.17 0.00", "O 0.00 1.54 0.00", "B -2.50 4.33 0.00", "N -1.25 3.62 0.00", "B 1.27 -2.14 0.00", "N 2.51 -2.89 0.00", "B 2.49 -0.03 0.00", "N 3.76 -0.73 0.00", "B 1.22 2.17 0.00", "N 2.46 1.42 0.00", "B 0.00 4.34 0.00", "N 1.25 3.62 0.00", "B 3.72 2.15 0.00", "N -3.76 -0.73 0.00", "B -3.76 -2.17 0.00", "N -2.51 -2.89 0.00", "B -2.49 -0.03 0.00", "O -1.34 -0.77 0.00", "B -3.72 2.15 0.00", "N -2.46 1.42 0.00", "N -3.74 3.60 0.00", "B -1.27 -2.14 0.00", "N 0.00 -2.84 0.00"], "landing_from_above": ["Y -0.22 0.34 1.95", "O 1.33 -0.76 0.26", "B -1.22 2.18 0.25", "O 0.02 1.52 -0.08", "B -2.49 4.33 0.08", "N -1.25 3.63 0.11", "B 1.28 -2.15 0.16", "N 2.50 -2.88 0.07", "B 2.51 -0.02 0.07", "N 3.75 -0.72 0.00", "B 1.24 2.18 -0.04", "N 2.47 1.42 -0.04", "B -0.01 4.34 0.02", "N 1.25 3.62 -0.03", "B 3.74 2.16 -0.05", "N -3.77 -0.73 -0.10", "B -3.76 -2.17 -0.09", "N -2.51 -2.89 -0.05", "B -2.53 -0.02 0.01", "O -1.34 -0.77 0.11", "B -3.73 2.15 0.04", "N -2.47 1.41 0.06", "N -3.74 3.60 0.08", "B -1.28 -2.16 0.06", "N 0.00 -2.84 0.12"], "top_of_the_path": ["Y -0.54 0.98 0.33", "O 1.28 -0.70 -0.09", "B -1.14 2.36 -1.49", "O 0.24 1.83 -1.64", "B -2.45 4.25 -0.24", "N -1.19 3.62 -0.71", "B 1.24 -2.12 0.12", "N 2.47 -2.86 0.01", "B 2.49 0.02 -0.35", "N 3.73 -0.71 -0.23", "B 1.36 2.32 -0.97", "N 2.50 1.45 -0.63", "B 0.05 4.39 -0.61", "N 1.34 3.73 -0.74", "B 3.76 2.18 -0.40", "N -3.89 -0.82 0.77", "B -3.83 -2.23 0.56", "N -2.55 -2.93 0.55", "B -2.72 -0.09 1.07", "O -1.46 -0.88 1.16", "B -3.70 2.08 0.54", "N -2.60 1.31 1.06", "N -3.66 3.52 0.15", "B -1.33 -2.20 0.70", "N -0.02 -2.81 0.39"]}, "run_times": ["relaxation with r²SCAN+rVV10 in our DFT code (2 atoms): 4 s on 8 vCPUs (AMD EPYC).", "starting structures, relaxed by the learned potential PET-MAD-S 1.6 (71 atoms): 59 s on 4 vCPUs (AMD EPYC).", "r²SCAN+rVV10 relaxations in our DFT code, with searches for lower electronic states, 9 runs (71 to 72 atoms): 30 to 529 s each on 16 vCPUs (AMD EPYC, AMD EPYC 9755, Intel Xeon).", "a search for resting places and paths, by the learned potential PET-MAD-S 1.6 (72 atoms): 901 s on 8 vCPUs (AMD EPYC).", "r²SCAN+rVV10 climbing elastic band in our DFT code, with a search for lower electronic states at its top, 4 runs (72 atoms): 679 to 1,971 s each on 16 vCPUs (AMD EPYC, Intel Xeon).", "single points in our DFT code, with searches for lower electronic states, by r²SCAN+rVV10, rev-vdW-DF2, RPBE, 4 runs (1 to 72 atoms): 58 to 262 s each on 16 vCPUs (AMD EPYC, Intel Xeon).", "HSE06+rVV10 single point in our DFT code, started from r²SCAN+rVV10's, with searches for lower electronic states, 2 runs (72 atoms): 26 to 29 s each on one H100.", "single points in our DFT code, with searches for lower electronic states, by r²SCAN+rVV10 (71 atoms): 61 s on 16 vCPUs (AMD EPYC).", "HSE06+rVV10 single point in our DFT code, started from r²SCAN+rVV10's, with searches for lower electronic states, 2 runs (1 to 71 atoms): 15 to 20 s each on one H200.", "r²SCAN+rVV10 relaxation of the solid metal in our DFT code (2 atoms): 49 s on 8 vCPUs (AMD EPYC)."]}